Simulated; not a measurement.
{"formula": "YSbSe3", "space_group": "P2_1/m", "property": "point defect", "of": {"defect": "Te on Sb's site"}, "method": {"name": "r²SCAN+rVV10 supercell at one k-point, searched from several starting structures in PBEsol, corrected for its size, and set against HSE06's band edges", "program": "VASP 6.6.1, with our DFT code for the band edges and the permittivity, and pydefect 0.10.1 for the correction", "known_error": "Twenty donors' levels were 0.15 eV from measured ones on average, but the seven deeper than 0.1 eV were 0.4 off and the worst 1.4, and localised holes were up to 0.8 eV too deep; formation energies were 0.5 eV off for Schottky and Frenkel pairs, nearly all in halides, and a like calculation of neutral oxygen vacancies was 0.8 eV off."}, "notes": ["Charges from +1 to −1 were calculated, in a supercell of 50 atoms whose images lie 10.9 Å apart. There, at one mean-value k-point, away from Γ, VASP relaxed twelve defect structures with PBEsol, and then, with r²SCAN+rVV10, the best at each charge that the defect held. A relaxation stops, often at its first step in the second functional, once it is predicted to gain under 4 meV more in the first or 8 meV in the second, and that gain is counted. One that runs out of steps may have up to 50 meV left. The size correction (after Kumagai and Oba) uses a static permittivity of 8 to 28 by axis.", "The remaining notes are on the crystal's structure and ground state.", "Without spin–orbit coupling, a narrow gap in r²SCAN+rVV10 of a compound of Sb, Te, Hg or Tl can be too wide as well as too narrow."], "caution": "Some of these results are doubtful; see the notes after them.", "values": {"host_band_gap_eV": 1.33, "stable_charges": [1, 0, -1], "transition_levels": [{"charges": "+1/0", "above_valence_band_eV": 0.64, "below_conduction_band_eV": 0.7}, {"charges": "0/-1", "above_valence_band_eV": 0.66, "below_conduction_band_eV": 0.67}], "formation_energy_with_fermi_level_at_valence_band_top_eV": {"+1": 0.36, "0": 1.0, "-1": 1.66}, "formation_energy_with_fermi_level_in_mid_gap_eV": 0.99, "growth_for_these_energies": {"favours_the_defect": "most", "chemical_potentials_from_elements_at_0_K_eV": {"Te": 0.0, "Sb": -0.37}, "in_equilibrium_with": ["the phases into which the crystal would decompose, in its place", "elemental Te", "solid Sb₂Se₃ from the Materials Project", "solid Y₂Se₃ from the Materials Project", "solid Y₈Se₁₅ (structure by analogy)"]}, "unpaired_electrons": {"+1": 0, "0": 1, "-1": 0}}, "structure": {"cell": {"a": 7.237, "b": 4.044, "c": 9.69, "beta": 90.37}, "sites": [["Y", "2e", 0.0745, 0.25, 0.1839], ["Sb", "2e", 0.4128, 0.25, 0.7979], ["Se", "2e", 0.1, 0.25, 0.6569], ["Se", "2e", 0.4211, 0.25, 0.3424], ["Se", "2e", 0.7718, 0.25, 0.9921]], "relaxed_in": "r²SCAN+rVV10", "starting_structure": "a calculated one from the Alexandria database"}, "ground_state": {"method": "r²SCAN+rVV10", "program": "our DFT code", "energy_above_hull_meV_per_atom": 30, "magnetic_order": "none"}, "notes_on_the_results": {"notes": ["Aligned by the mean electrostatic potential, HSE06's valence-band top lies 0.14 eV below r²SCAN+rVV10's, and its conduction-band bottom 0.16 eV above r²SCAN+rVV10's, whose gap is 1.03 eV with the supercell's settings. These values leave out spin–orbit coupling, which narrows the ground state's gap by 0.05 eV. Unless it is said below, a deep level stays put while those edges move, so its depth changes by that edge's shift.", "At the level (0/−1) the hole is localised on a single Te (one with 3 Se neighbours), though it is at the point of spreading. Its energy is taken from the orbital that it empties, in the distorted cell with that orbital filled, since r²SCAN would spread it out, and moves with the valence-band top from r²SCAN to HSE06. In our tests holes that spread this far over their neighbours came out 0.2 to 0.3 eV too deep in a cell of the usual size.", "At a charge of +1, it has 6 Se at 2.58 to 3.19 Å, where Sb had 6 Se at 2.64 to 3.20 Å. At a charge of −1, it has 3 Se at 2.66 to 2.82 Å, where Sb had 6 Se at 2.64 to 3.20 Å (of which 3 Se are now 3.81 to 3.85 Å away), and lies 1.0 Å off the site. At a charge of 0 the defect has the localised hole. 40% of its orbital is on one Te, with 20% in all on two Se nearby. The Te's 3 bonds to Se, of 2.66 to 2.82 Å, shorten by between 0.03 and 0.06 Å. The Te moves 0.32 Å relative to those neighbours.", "These energies put the crystal 30 meV per atom above its competing phases of other formulas, so it is taken as level with them, which narrows the chemical potentials' range or fixes them.", "The following capture's numbers are only for information, and aren't settled, since the carrier is loosely trapped, and in GaN such a one's emission came out 0.8 eV too low. At a charge of 0 the defect can capture an electron from the conduction-band bottom, which frees 0.68 eV. The atoms then move, by 4.2 amu^½ Å in mass-weighted distance, and give 0.38 eV to phonons, so the emission peaks at 0.29 eV. Of that relaxation, 0.09 eV is the correction for the cell's size, mostly for the ions' polarisation beyond it. The motion and its forces are only those within the cell. By the forces that set off that motion, the phonons' mean energy is 16 meV, and so the Huang–Rhys factor is 24. That makes the band 0.18 eV wide at half its height in the cold, and 0.34 eV at 300 K. The two states' parabolas cross 0.06 eV up, which is the classical barrier to capture without light. Any error in HSE06's gap passes into these energies.", "The charge 0 is stable by only 0.01 eV, which is within this method's error, so it may not be stable at all. Only the nearest neighbours are listed, so longer bonds may be left out."]}, "run_times": {"this_property": ["Our DFT code, r²SCAN single point, 2 runs (10 atoms): 13 s (36 k-points) and 20 s (140 k-points) on 4 vCPUs (AMD EPYC).", "Our DFT code, r²SCAN single point with band energies (10 atoms, 36 k-points, bands at 86 k-points): 12 s on 16 vCPUs (AMD EPYC).", "Our DFT code, r²SCAN single point with band energies, 2 runs (10 atoms, 36 k-points): 12 s (bands at 22 k-points) and 22 s (bands at 29 k-points) on 4 vCPUs (AMD EPYC).", "Our DFT code, HSE06 single point with band energies (10 atoms, 72 k-points, bands at 3 k-points): 4.0 min on 16 vCPUs (Intel Xeon).", "Our DFT code, r²SCAN single point with band energies (10 atoms, 72 k-points, bands at 4 k-points): 11 s on 4 vCPUs (Intel Xeon 6975P-C).", "Our DFT code, r²SCAN DFPT Γ-point phonons, permittivity and Born charges with their ground state (10 atoms, 96 k-points, further k-points of its own for the field's response): 68 s on 16 vCPUs (AMD EPYC).", "pydefect, finite-size charge corrections, 16 runs: 1 to 4 s each on 4 vCPUs, summing to 36 s.", "Its runs, timed or not, include those on the perfect crystal, and any on an element, but not those behind its hull of competing phases."]}}